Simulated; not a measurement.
{"formula": "SrZn(SeO4)2", "space_group": "R-3", "property": "electric field gradients and quadrupole couplings", "method": {"name": "r²SCAN", "program": "dft", "known_error": "In our tests on 74 crystals, 83 quadrupole couplings of various elements lay typically 10% from the measured ones, and within 25% four times in five, though small ones can be far off."}, "notes": ["The gradients are for atoms at rest. Vzz is the tensor's principal value of largest size. A coupling is the size of eQVzz/h, for the isotope's tabulated quadrupole moment Q (Stone, IAEA, INDC(NDS)-0833, 2021). A site's number counts its element's sites in the structure's order.", "The remaining notes are on the crystal's structure and ground state.", "The gap in r²SCAN is typically 20 to 30% too narrow, by our tests."], "values": {"sites": {"Sr": {"Vzz_1e21_V_per_m2": 1.42, "asymmetry": 0.0, "isotope": "87Sr", "quadrupole_coupling_size_MHz": 10.5, "highest_NQR_line_MHz": 1.75}, "Zn": {"Vzz_1e21_V_per_m2": -0.96, "asymmetry": 0.0, "Vzz_axis": "along c", "isotope": "67Zn", "quadrupole_coupling_size_MHz": 2.84, "highest_NQR_line_MHz": 0.852}, "Se": {"Vzz_1e21_V_per_m2": -1.09, "asymmetry": 0.0}, "O1": {"Vzz_1e21_V_per_m2": 16.2, "asymmetry": 0.0, "isotope": "17O", "quadrupole_coupling_size_MHz": 10.1, "highest_NQR_line_MHz": 3.02}, "O2": {"Vzz_1e21_V_per_m2": 17.3, "asymmetry": 0.3, "isotope": "17O", "quadrupole_coupling_size_MHz": 10.7, "highest_NQR_line_MHz": 3.16}}}, "structure": {"cell": {"a": 4.951, "c": 21.732}, "sites": [["Sr", "3a", 0, 0, 0], ["Zn", "3b", 0, 0, 0.5], ["Se", "6c", 0, 0, 0.2451], ["O", "6c", 0, 0, 0.321], ["O", "18f", 0.0002, 0.3202, 0.2242]], "relaxed_in": "r²SCAN", "starting_structure": "a calculated one from the Alexandria database"}, "ground_state": {"method": "r²SCAN", "program": "dft", "energy_above_hull_meV_per_atom": 51, "magnetic_order": "none"}, "run_times": {"this_property": ["r²SCAN single point with electric field gradients (12 atoms, 256 k-points): 12 s on 4 vCPUs (AMD EPYC)."]}}